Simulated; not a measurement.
{"formula": "Sr3ZnAl", "space_group": "Cmcm", "property": "orbital make-up of the electronic states", "method": {"name": "r²SCAN+rVV10, with Löwdin's projections of the states", "program": "our DFT code", "known_error": "In our tests on 61 crystals, our DFT code and VASP agreed within 0.05 eV on a centre and 1 point on a share nine times in ten, but another choice of orbitals often changes a share by 10 to 60% of itself, and typically moves a centre by 0.1 eV, or by 0.3 for an early metal's d and 0.7 for a metal's p."}, "notes": ["Our DFT code projects the states on free atoms' orbitals, made orthogonal by Löwdin's method, and our own script averages over energy, so counts and shares are approximate.", "A shell's centre is the mean energy of the middle 80% of its filled states, over all its element's atoms, and its marks are the means around their 10% and 90% points. Its count includes its share of the bonds, so a formally empty shell has one too.", "In our tests against measurement (in arXiv:1505.05245 and arXiv:2007.11150), r²SCAN put the d states of Zn and Cd 1.6 to 3.2 eV too high.", "Energies are from the Fermi level, and states are counted down to −17 eV. A shell may have gaps between its marks, so its centre is a mean and needn't be a level. Weight in a distant band can pull a mark far out, and the centre too.", "Densities of states are of both spins, and are converged to about 5%, except beside narrow peaks and in dips. Those at the Fermi level are averaged over about 0.1 eV, so beside a steep edge they take in its tail.", "The rest of the states lies in shells that aren't named, such as most elements' outer s, or in no orbital, as between the atoms. Most metals' empty p shells aren't projected on, so their neighbours' counts and shares take in part of that weight.", "The empty d shell of Sr is projected on for the shares, and not for the counts.", "The d shell of Sr is wide enough to take in part of the neighbours' states, so its weight at the Fermi level can be too high."], "values": {"filled_shells": {"Zn 3d": {"electrons_per_atom": 10.0, "centre_eV": -7.2, "lower_mark_eV": -7.2, "upper_mark_eV": -7.2}, "Al 3p": {"electrons_per_atom": 3.4, "centre_eV": -0.93, "lower_mark_eV": -2.5, "upper_mark_eV": -0.2}}, "states_at_the_fermi_level_per_eV_per_atom": 0.62, "mean_states_per_eV_per_atom_in_ranges_from_the_fermi_level": {"−1.5 to 0 eV": 0.74, "−0.3 to 0 eV": 0.66, "0 to 0.3 eV": 0.53, "0 to 1.5 eV": 0.67}, "shares_at_the_fermi_level_percent": {"Sr 4d": 51, "Al 3p": 29, "the rest": 20}, "states_at_the_fermi_level_per_eV_per_atom_of_its_element": {"Sr 4d": 0.53, "Zn 3d": 0.007, "Al 3p": 0.91}}, "structure": {"cell": {"a": 5.612, "b": 21.974, "c": 5.61}, "sites": [["Sr", "4c", 0, 0.077, 0.25], ["Sr", "4c", 0, 0.2494, 0.25], ["Sr", "4c", 0, 0.4215, 0.25], ["Zn", "4c", 0, 0.6624, 0.25], ["Al", "4c", 0, 0.8389, 0.25]], "relaxed_in": "r²SCAN+rVV10", "starting_structure": "a guess, made by putting other elements into a known structure and scaling its cell"}, "ground_state": {"method": "r²SCAN+rVV10", "program": "our DFT code", "energy_above_hull_meV_per_atom": 46, "magnetic_order": "none"}, "notes_on_the_results": {"notes": ["Within 1.5 eV of the Fermi level the density of states, per eV and atom and averaged over about 0.1 eV, is highest (1.05) at −0.70 eV. It stays above half of that from −1.33 to +0.18 eV. Within 1.5 eV of the Fermi level it is lowest (0.43) at +0.25 eV."]}, "run_times": {"this_property": ["Our DFT code, r²SCAN+rVV10 single point with density of states, 2 runs (10 atoms, 7×7×7 k-mesh, 12×12×12 k-mesh for the density of states): 31 to 94 s each on 16 vCPUs.", "Of these, the runs added for the analysis of the shells (methods run: r²SCAN+rVV10) used 25 vCPU-minutes.", "Of these, the runs added for the analysis of the Fermi level (methods run: r²SCAN+rVV10) used 8.3 vCPU-minutes.", "A calculation may also rest on runs that weren't added for it."]}}